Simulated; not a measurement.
{"formula": "TlAlThS4", "space_group": "P2_1/m", "property": "refractive index and optical absorption", "method": {"name": "r²SCAN+rVV10 by independent particles, moved to HSE06's gap, without excitons, local fields, phonons or spin–orbit coupling", "program": "dft", "known_error": "In our tests on 54 crystals with direct gaps over 1.2 eV, it missed the refractive index measured below the gap by 3% on average, while Abbe numbers were about a quarter too high, and absorption near the edge was often only half the measured."}, "notes": ["If p, d or f levels of Tl form a band edge, spin–orbit coupling mixes them, which can brighten a weak or forbidden transition, though not one that parity forbids, and can shrink the spread between polarisations.", "The onsets share the error of HSE06's gap. In our tests on 150 semiconductors to which it gave 1 to 4 eV, HSE06 missed the measured gap by 0.3 eV on average, and was up to about 1 eV too narrow in ionic ones.", "The remaining notes are on the crystal's structure and ground state.", "The gap in r²SCAN+rVV10 is typically 20 to 30% too narrow, by our tests."], "caution": "Some of these results are doubtful; see the notes after them.", "values": {"refractive_index_at_long_wavelengths": 2.43, "electronic_permittivity": 5.92, "refractive_index_at_589_nm": 2.56, "refractive_index_at_589_nm_by_polarisation": {"at 45° from a": 2.54, "along b": 2.57, "at 26° from c": 2.57}, "birefringence_at_long_wavelengths": 0.027, "birefringence_at_589_nm": 0.028, "abbe_number": 15, "onset_of_direct_absorption_at_1_per_μm_eV": 3.5, "onset_above_band_gap_eV": 0.44, "onset_of_direct_absorption_at_10_per_μm_eV": 4.1, "direct_absorption_at_589_nm_per_μm": 0, "efficiency_of_an_ideal_solar_cell_0.5_μm_thick_by_direct_absorption_percent": 1.0}, "structure": {"cell": {"a": 6.574, "b": 6.549, "c": 8.689, "beta": 108.57}, "sites": [["Tl", "2e", 0.2297, 0.25, 0.4361], ["Al", "2e", 0.7178, 0.25, 0.8149], ["Th", "2e", 0.2659, 0.25, 0.9435], ["S", "2e", 0.921, 0.25, 0.6557], ["S", "2e", 0.9284, 0.25, 0.0765], ["S", "4f", 0.4874, 0.5086, 0.7862]], "relaxed_in": "r²SCAN+rVV10", "starting_structure": "a calculated one from the Alexandria database"}, "ground_state": {"method": "r²SCAN+rVV10", "program": "dft", "energy_above_hull_meV_per_atom": 68, "magnetic_order": "none"}, "notes_on_the_results": {"notes": ["Every transition is moved up by 0.64 eV, which makes the least direct gap 3.40 eV, as in HSE06. The band gap in HSE06 is 3.06 eV, and without phonons nothing is absorbed between the two.", "The transition across r²SCAN+rVV10's least direct gap, at Γ, is weak: its Kane energy 2|p|²/m is 0.39 eV, as a mean over polarisations. The first transition at that point whose mean Kane energy is 1 eV or more lies 1.24 eV higher.", "Some polarisation reaches 1 per μm at 3.41 eV, and at 3.87 eV all of them do, a spread of 0.46 eV. The first polarisation lies along b and the last at 49° from a, 90° apart.", "Up to 10 eV, the mean ε₂, smoothed by 0.1 eV, has a peak of 11 at 5.9 eV.", "Sunlight (AM1.5G) offers 1.5 mA/cm² above the band gap of 3.06 eV, of which a film 500 nm thick on a mirror, with no reflection at its front, absorbs 0.4 by direct transitions. With only the radiative loss of a perfect absorber with that gap, a film's efficiency would be 1.0%. With so indirect a gap a real film also absorbs with a phonon's help, as silicon does, and could be far more efficient.", "Spin–orbit coupling, which is left out, narrows the least direct gap by 0.09 eV, and may move the onsets by as much."]}, "run_times": {"this_property": ["HSE06 single point with band energies (14 atoms, 24 k-points, bands at 3 k-points): 29 s on 16 vCPUs (Intel Xeon).", "r²SCAN+rVV10 single point with independent-particle optics (14 atoms, 54 k-points, 141 bands, k·p interpolation between the k-points): 48 s on 4 vCPUs (AMD EPYC).", "r²SCAN+rVV10 single point with independent-particle optics (14 atoms, 54 k-points, 1 k-point for the optics, 53 empty bands): 20 s on 4 vCPUs (AMD EPYC).", "Together these used 12 vCPU-minutes."]}}